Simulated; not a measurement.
{"title": "A matched pair for the selective deposition of Ru: Ru(tmm)(CO)₃, with BuSH as the inhibitor, on Ru(0001) and on TiO₂", "precursor": "Ru(tmm)(CO)₃ [tricarbonyl(trimethylenemethane)ruthenium]", "inhibitor": "BuSH [butanethiol]", "co-reactant": "H₂ [hydrogen]", "series": ["Selective deposition: each precursor, after BuSH [butanethiol], on two surfaces. The first is bare Ru(0001), and the second is amorphous TiO₂ with 4.1 OH per nm²", "Selective deposition: Ru(tmm)(CO)₃ [tricarbonyl(trimethylenemethane)ruthenium], after each inhibitor, on two surfaces. The first is bare Ru(0001), and the second is amorphous TiO₂ with 4.1 OH per nm²", "Selective deposition: Ru(tmm)(CO)₃ [tricarbonyl(trimethylenemethane)ruthenium], after BuSH [butanethiol], on two surfaces. The first is bare Ru(0001), and the second is each member in turn"], "method": "Plane-wave PAW DFT, on periodic slabs. Learned potentials quenched any glass and proposed the poses and paths, and r²SCAN+rVV10 refined the lowest, so it gives the structures, bond lengths and charges. The other functionals' energies are single points on those structures, with hybrids only where the slab has a gap. A lower pose or path may exist, and only a few sorts of first reaction were searched. On a layer those were up to three sorts at what is left of the surface, and one attack on the inhibitor.", "known_errors": "Such calculations failed our test of whether they predict a measured selectivity. A kinetic rule, which we fixed beforehand, turned their energies into a call of growth on one surface, on the other, or with no selectivity. It was right for 22 of 50 published cases (44%), where always saying “no selectivity” is right for 25. Of the 25 selective cases it got 6 and had 3 backwards, and it called 9 of the other 25 selective. Where all the functionals agreed it was right for 19 of 38. On 24 further cases it got 11, as does that same guess. This tests the slabs, the energies and that rule together, and says nothing of any one energy's accuracy. The simpler comparisons of rates that are given here weren't tested themselves, and neither they nor the methods' agreement should be read as a forecast of whether or where a film grows. Each surface is one small, ideal patch, which is taken to stay as it is. A rate is that of the most reactive site that was found, however scarce, so a face with few such sites can seem as reactive as one with many. Steps, grain boundaries, dirt, later reactions, the precursor's decomposition in the gas and the growth of nuclei are left out, so a ratio of first steps' rates isn't a film's selectivity. This method's transition states missed our check against measurements: r²SCAN+rVV10 put 18 of 19, mostly of small molecules on silicon and metals, lower against the gas than experiments do, and was off by 0.38 eV on average (76% of their mean size, or 3.7 decades in a rate at 250 °C), and rev-vdW-DF2 by 0.30 eV (59%). A second check judged r²SCAN+rVV10's mean errors by pass marks that we fixed beforehand. Its measurements are mostly of small molecules, and its desorptions mostly of weakly bound ones, near 200 K. The 55 free-energy barriers to desorption from metals were 22% off, mostly too high, which passes, but is no better than guessing one value for all (rev-vdW-DF2 was 30% off, mostly too low, and misses). Without Au and Ag r²SCAN+rVV10's error is 32%, which would miss. The 31 on bare oxides and graphite were 18% off, which passes (rev-vdW-DF2 was 29% off, and misses). The 20 prefactors of desorption were 1.5 decades off, mostly too high, which only just passes, but is no better than guessing one value for all. The 16 free-energy barriers to a first reaction on metals were 26% off, mostly too low, which misses (rev-vdW-DF2 was 26% off, mostly too low, and misses). The 14 free-energy barriers to a layer's decomposition on metals were 51% off, mostly too high, which misses, and is no better than guessing one value for all (rev-vdW-DF2 was 50% off, and misses). The worst was four times too high, in a perfect layer that left its fragments no free site, and 3 more layers gave no value. The 10 chances that a precursor reacts at a collision were 4.2 decades off, too high in 8, which misses, and is no better than guessing one value for all (rev-vdW-DF2 was 4.0 decades off, too high in 8, and misses). About half of those references are our estimates from the dose that saturates a face, whereas the calculation is for its best site. The 12 chances that H₂ or CH₄ reacts at a collision with a metal were 1.6 decades off, too high in 12, which passes (rev-vdW-DF2 was 1.0 decades off, too high in 10, and passes). The 43 full layers' densities were 27% off, which misses. On metals the outcome was right for 42 of 43 molecules that react on heating, and 18 of 27 that leave whole, which misses. Another 5 of its slowest cases hadn't ended. No rate was checked for a precursor of Mo, Ru or Hf, on a native oxide, or for any precursor on a layer.", "definitions": "Energies are electronic ones, in eV, with no zero-point term. A binding energy, a top and a reaction energy count from the surface and the molecule apart, and are negative where they lie lower. A reaction's top is its highest saddle, or what stands in for one, and its products may lie higher still. Its barrier is that top above the whole molecule's bound state, as it's given. No barrier was searched between that state and the gas or a path's start, so the desorption barrier is taken as the binding's size. A reaction's values are those of the site where its path was followed, and its product may lie lower at another. A table of the fastest reaction's rates takes each method's own fastest at each temperature. But on a layer each reaction's way in from the gas was followed too, and gives the top where it's the harder step. A layer's loss counts from the intact layer, with any co-reactant apart. It's that of one of the better-held molecules, so a weaker one may go sooner, and the last ones later. A method that has no value for it is given r²SCAN+rVV10's in the fates. Those and the uptakes are a freshly dosed layer's, before any co-reactant. A star marks what is bound to the surface, and ·H a molecule or ligand that has taken up a hydrogen.", "rates": {"about": "Rates are by transition-state theory, from each named method's energies on r²SCAN+rVV10's structures, with a value for each temperature. The spread is the range of the methods' logarithms. rev-vdW-DF2 and optB88-vdW are close kin, so their agreement shows little. Gases are ideal, with their translation, rigid rotation, symmetry number and spin. Calculated vibrations are r²SCAN+rVV10's harmonic ones, of the whole molecule and of the surface's light atoms that it engages. A small imaginary one counts as real, and any under 50 cm⁻¹ is raised to that. Estimated vibrations come from a rule of ours, which turns a gas's rigid motions into soft vibrations and is fitted to calculated ones, so their prefactors are only typical ones. On 919 calculated states, most of them outside that fit, it misses the free energy's thermal part by 12% on average (about 13-fold in a rate at 280 °C), and by far more with bulky ligands, so it's shifted to match a like calculated state where there is one. For a bulky precursor that is bonded or reacting on an insulator's layer, that shift instead comes from fits of ours to how tightly its structure is held, made on about 4,000 calculated states. With each face left out in turn, they miss those states' thermal part by 5% on average (about threefold in a rate at 250 °C). They're less sure in the most crowded states, and at a top that is no saddle. On a conductor's layer the same fits are used, and are less sure, since they were made on insulators. They're corrected there by half of their mean miss on the clean face, for that precursor or else for others. Every site is taken to cover 0.2 nm², to match the calculated one, to ignore its neighbours and to trap each molecule that strikes it while it's empty. Desorption follows from that by detailed balance. “At once” marks a constant over kT/h, about 10¹³ s⁻¹, where this theory fails and no spread is given. A reaction's rate is how fast an unreacted site is converted for good, if that were its only reaction. A product can fall back until its by-product leaves, or until a further step uses it up, which is assumed to take a second. Only the time that a site spends unreacted is counted, so a rate can exceed that step's. A layer's group that leaves as a molecule counts as lost only once it's in the gas. An H atom that splits off an arriving molecule on a metal is assumed not to return. The rate includes the wait for a molecule, so it can't exceed the collisions, and methods that all reach that limit may still differ on the barrier. Tunnelling, other conformers and a weakly bound molecule's free gliding are left out, so the spread isn't the whole error. These are single steps on an ideal face, and not rates of growth.", "celsius": [150, 250, 350], "pressures_Pa": {"precursor": 10, "inhibitor": 100, "co-reactant": 100}}, "surfaces": {"Ru(0001)": {"is": "bare Ru(0001)", "work_function_eV": {"r²SCAN+rVV10": 5.15}}, "TiO₂": {"is": "amorphous TiO₂ with 4.1 OH per nm²", "note": "This is one patch of 1.5 nm² of one glass, whose sites differ from each other and from other patches'. It has a hollow about 5 Å deep. In r²SCAN+rVV10 its three water molecules gain 1.35, 1.05 and 0.44 eV in turn, so the last is too weakly bound to stay even in moist air, and the second would probably desorb in a hot, dry reactor.", "slab's_band_edges_from_the_vacuum_eV": {"r²SCAN+rVV10": {"highest_filled": -7.81, "lowest_empty": -4.6}, "HSE06-D3(BJ)": {"highest_filled": -8.55, "lowest_empty": -4.15}}}}, "precursor_on_the_clean_surfaces": {"Ru(0001)": {"cell": "1.01 nm², 64 atoms before the gas, 3×3 k-points and 540 eV", "doubts": ["Some of these results are doubtful; see the notes after them."], "whole_molecule": {"held_by": "10 bonds between its C and the face's Ru, 3 bonds between its Ru and the face's Ru and 1 bond between its O and the face's Ru", "shortest_distances_Å": {"its C to the face's Ru": 2.0, "its Ru to the face's Ru": 2.66, "its O to the face's Ru": 2.19}, "its_most_stretched_bond": "Ru–C, by 61%", "bader_charge_of_the_bound_molecule_e": -1.39, "binding_energy_eV": {"r²SCAN+rVV10": -4.17, "rev-vdW-DF2": -3.54, "optB88-vdW": -3.2, "spread": "0.97 eV (23%)"}, "vibrations": "calculated", "desorption": {"log10_prefactor_per_second_at_250_C": 18.9, "log10_rate_constant_per_second": {"r²SCAN+rVV10": [-32.3, -22.5, -15.8], "rev-vdW-DF2": [-24.7, -16.3, -10.7], "optB88-vdW": [-20.7, -13.1, -8.0], "spread": [11.6, 9.4, 7.8]}}}, "fastest_reaction_by_r²SCAN+rVV10_at_250_C": {"equation": "Ru(tmm)(CO)₃ → C₇H₅O₃Ru* + H*, by C–H scission", "doubts": ["Its top is the highest structure on the lowest way through all that DFT's search calculated, and may be no true saddle.", "Some of these results are doubtful; see the notes after them."], "sort": "scission of one of its C–H bonds", "lengths_at_its_top_Å": {"C–H, parting": 1.57}, "bader_charge_of_the_gas's_atoms_at_its_end_e": -1.74, "reaction_energy_eV": {"r²SCAN+rVV10": -4.55, "rev-vdW-DF2": -3.88, "optB88-vdW": -3.49, "spread": "1.06 eV (23%)"}, "vibrations": "calculated", "log10_prefactor_per_second_at_250_C": 13.1, "notes_on_the_results": {"doubts": ["An approximate top stands in for its transition state, so its rate is rough."]}}, "other_reactions": [{"equation": "Ru(tmm)(CO)₃ → Ru(tmm)(CO)₂* + CO*", "doubts": ["Some of these results are doubtful; see the notes after them."], "r²SCAN+rVV10": {"reaction_energy_eV": -4.26}, "notes_on_the_results": {"doubts": ["At 250 °C its product mostly falls back.", "Its top has no imaginary vibration among the atoms that were moved, so it's very flat, or needs more of the face to move.", "Its reaction energy is that of a lower form of the product, to which no way was calculated."]}}], "notes_on_the_results": {"doubts": ["The bound molecule has a bond far longer than in the gas (Ru–C, by 61%), so it's only loosely called whole. Its binding, and the barriers that count from it, are those of a molecule that has already opened or partly come apart."]}}, "TiO₂": {"cell": "1.46 nm², 117 atoms before the gas, 1×1 k-points and 540 eV", "whole_molecule": {"held_by": "1 hydrogen bond between its O and the face's H", "shortest_distances_Å": {"its O to the face's H": 2.29}, "bader_charge_of_the_bound_molecule_e": 0.0, "binding_energy_eV": {"r²SCAN+rVV10": -0.84, "rev-vdW-DF2": -0.67, "optB88-vdW": -0.98, "HSE06-D3(BJ)": -1.03, "ωB97M-V": -0.87, "spread": "0.36 eV (43%)"}, "vibrations": "calculated", "desorption": {"log10_prefactor_per_second_at_250_C": 17.2, "log10_rate_constant_per_second": {"r²SCAN+rVV10": [8.5, 10.2, 11.3], "rev-vdW-DF2": [10.5, 11.8, 12.6], "optB88-vdW": [6.8, 8.8, 10.1], "HSE06-D3(BJ)": [6.3, 8.4, 9.8], "ωB97M-V": [8.1, 9.9, 11.0], "spread": [4.2, 3.4, 2.8]}}}, "fastest_reaction_by_r²SCAN+rVV10_at_250_C": {"equation": "O–H* + Ru(tmm)(CO)₃ → O–Ru(CO)₃(tmm·H)*", "doubts": ["Some of these results are doubtful; see the notes after them."], "sort": "addition of the face's O–H to its tmm ligand and its Ru", "lengths_at_its_top_Å": {"O–H, parting": 0.98, "H–C, forming": 2.0, "Ru–O, forming": 2.68}, "bader_charge_of_the_gas's_atoms_at_its_end_e": 0.75, "reaction_energy_eV": {"r²SCAN+rVV10": -1.5, "rev-vdW-DF2": -1.31, "optB88-vdW": -1.67, "HSE06-D3(BJ)": -1.63, "spread": "0.36 eV (24%)"}, "vibrations": "calculated", "log10_prefactor_per_second_at_250_C": 12.4, "notes_on_the_results": {"doubts": ["Its reaction energy is that of a lower form of the product, to which no way was calculated."]}}, "other_reactions": [{"equation": "Ru(tmm)(CO)₃ → Ru(tmm)(CO)₂* + CO", "doubts": ["Some of these results are doubtful; see the notes after them."], "r²SCAN+rVV10": {"reaction_energy_with_the_by_product_in_the_gas_eV": 0.86, "the_same_with_the_product_settled_to_a_lower_form_which_the_rates_do_not_use_eV": 0.73}, "notes_on_the_results": {"doubts": ["Another proposed path, which might be lower, came to nothing in DFT."]}}]}}, "inhibitor_on_the_clean_surfaces": {"Ru(0001)": {"cell": "1.01 nm², 64 atoms before the gas, 3×3 k-points and 510 eV", "whole_molecule": {"held_by": "2 bonds between its S and the face's Ru", "shortest_distances_Å": {"its S to the face's Ru": 2.3}, "bader_charge_of_the_bound_molecule_e": -0.01, "binding_energy_eV": {"r²SCAN+rVV10": -2.08, "rev-vdW-DF2": -1.77, "optB88-vdW": -1.71, "spread": "0.37 eV (18%)"}, "vibrations": "calculated", "desorption": {"log10_prefactor_per_second_at_250_C": 18.3, "log10_rate_constant_per_second": {"r²SCAN+rVV10": [-5.8, -1.2, 1.9], "rev-vdW-DF2": [-2.1, 1.8, 4.5], "optB88-vdW": [-1.4, 2.4, 4.9], "spread": [4.4, 3.6, 3.0]}}}, "fastest_reaction_by_r²SCAN+rVV10_at_250_C": {"equation": "BuSH → SBu* + H*, by S–H scission", "sort": "scission of its S–H bond", "lengths_at_its_top_Å": {"S–H, parting": 1.4}, "bader_charge_of_the_gas's_atoms_at_its_end_e": -0.54, "reaction_energy_eV": {"r²SCAN+rVV10": -3.55, "rev-vdW-DF2": -3.14, "optB88-vdW": -3.02, "spread": "0.53 eV (15%)"}, "vibrations": "calculated", "log10_prefactor_per_second_at_250_C": 12.3}, "other_reactions": [{"equation": "BuSH → C₄H₉S* + H*, by C–H scission", "doubts": ["Some of these results are doubtful; see the notes after them."], "r²SCAN+rVV10": {"reaction_energy_eV": -2.51}, "notes_on_the_results": {"doubts": ["Its reaction energy is that of a lower form of the product, to which no way was calculated."]}}]}, "TiO₂": {"cell": "1.46 nm², 117 atoms before the gas, 1×1 k-points and 540 eV", "whole_molecule": {"held_by": "1 bond between its S and the face's Ti", "shortest_distances_Å": {"its S to the face's Ti": 2.7}, "bader_charge_of_the_bound_molecule_e": 0.12, "binding_energy_eV": {"r²SCAN+rVV10": -1.12, "rev-vdW-DF2": -0.98, "optB88-vdW": -1.23, "HSE06-D3(BJ)": -1.26, "ωB97M-V": -1.12, "spread": "0.28 eV (25%)"}, "vibrations": "calculated", "desorption": {"log10_prefactor_per_second_at_250_C": 17.6, "log10_rate_constant_per_second": {"r²SCAN+rVV10": [5.7, 8.0, 9.5], "rev-vdW-DF2": [7.3, 9.3, 10.6], "optB88-vdW": [4.4, 6.9, 8.6], "HSE06-D3(BJ)": [3.9, 6.6, 8.3], "ωB97M-V": [5.7, 8.0, 9.5], "spread": [3.4, 2.7, 2.3]}}}, "fastest_reaction_by_r²SCAN+rVV10_at_250_C": {"equation": "OH* + BuSH → SBu* + H₂O", "sort": "condensation of its S–H with the face's O–H group", "lengths_at_its_top_Å": {"S–H, parting": 1.69, "H–O, forming": 1.16, "Ti–S, forming": 2.51}, "desorption_barrier_of_the_by_product_eV": {"r²SCAN+rVV10": 0.74, "rev-vdW-DF2": 0.65, "optB88-vdW": 0.67, "HSE06-D3(BJ)": 0.68, "ωB97M-V": 0.65, "spread": "0.09 eV (12%)"}, "vibrations": "calculated", "log10_prefactor_per_second_at_250_C": 11.8}, "other_reactions": [{"equation": "BuSH → SBu* + H*, by S–H scission", "doubts": ["Some of these results are doubtful; see the notes after them."], "r²SCAN+rVV10": {"reaction_energy_eV": -0.82}, "notes_on_the_results": {"doubts": ["At 250 °C its product mostly falls back.", "Its product is only a shoulder just past the saddle, and no settled form of it was found."]}}]}}, "inhibitor_layers": {"Ru(0001)": {"form": "a layer of C₄H₉S from BuSH, held by S–Ru bonds (BuSH → C₄H₉S* + ½ H₂)", "molecules_in_the_cell": 9, "molecules_per_nm2": 5.7, "height_Å": 7.7, "bonds_to_the_face": {"S–Ru": {"for_each_molecule": 2.8, "mean_Å": 2.37}}, "share_of_the_face_hidden_from_above": 0.99, "widest_opening_from_above_Å": 0.2, "widest_opening_with_one_missing_Å": 2.3, "energy_of_adding_the_first_eV": {"r²SCAN+rVV10": -2.93, "rev-vdW-DF2": -2.64, "optB88-vdW": -2.6, "spread": "0.33 eV (11%)"}, "loss_by_heat": {"equation": "C₄H₉S* → C₄H₉* + S*", "doubts": ["Some of these results are doubtful; see the notes after them."], "reaction_energy_eV": {"r²SCAN+rVV10": 0.16, "rev-vdW-DF2": 0.11, "optB88-vdW": 0.09, "spread": "0.07 eV (44%)"}, "vibrations": "calculated and estimated", "log10_rate_of_crossing_its_top_per_molecule_per_second": {"r²SCAN+rVV10": [4.7, 6.3, 7.4], "rev-vdW-DF2": [5.4, 6.8, 7.8], "optB88-vdW": [5.0, 6.5, 7.6], "spread": [0.7, 0.5, 0.4]}, "notes_on_the_results": {"doubts": ["By r²SCAN+rVV10 at 250 °C its product mostly falls back, so its rate of crossing is an upper limit on its decomposing by this path.", "In C₄H₉S* → C₄H₉* + S* nothing was followed to the gas. Its products were reached by no joined path, and may still lie far above their lowest places. So the molecule may decompose nearly as fast as it crosses that top.", "Its reaction energy is that of a lower form of the product, to which no way was calculated.", "The layer is crowded, in that its weakest molecule gains 1.0 eV less than a lone one in r²SCAN+rVV10. Any one molecule's loss can relieve that, so a fast loss may only thin the layer.", "Some states of C₄H₉S* → C₄H₈ + SH* were found at another of the layer's molecules than its first path, so the atoms that are listed for those may be a bystander's."]}}, "loss_by_H₂": {"equation": "C₄H₉S* + H₂ → BuSH + H*", "doubts": ["Some of these results are doubtful; see the notes after them."], "note": "In r²SCAN+rVV10 its top is crossed far faster than this, and the rate is set by the escape of what leaves.", "reaction_energy_with_the_by_product_adsorbed_eV": {"r²SCAN+rVV10": 0.46, "rev-vdW-DF2": 0.58, "optB88-vdW": 0.65, "spread": "0.19 eV (41%)"}, "reaction_energy_with_the_by_product_in_the_gas_eV": {"r²SCAN+rVV10": 1.57, "rev-vdW-DF2": 1.49, "optB88-vdW": 1.74, "spread": "0.25 eV (16%)"}, "vibrations": "calculated", "log10_rate_per_molecule_per_second": {"r²SCAN+rVV10": [-9.5, -5.2], "rev-vdW-DF2": [-7.8, -4.5, -2.4], "optB88-vdW": [-10.8, -6.9, -4.3]}, "notes_on_the_results": {"doubts": ["Another proposed path, which might be lower, came to nothing in DFT.", "A stretch of its way has no located saddle, and a higher one may lie there.", "Its saddle is very loose, or another motion's.", "This is of H₂'s binding. No bound state of the whole molecule was found.", "The layer is crowded, in that its weakest molecule gains 1.0 eV less than a lone one in r²SCAN+rVV10. Any one molecule's loss can relieve that, so a fast loss may only thin the layer."]}}}, "TiO₂": {"form": "a layer of C₄H₉S from BuSH, held by S–Ti bonds, in place of some of the face's OH (BuSH + OH* → C₄H₉S* + H₂O)", "molecules_in_the_cell": 4, "molecules_per_nm2": 2.7, "bonds_to_the_face": {"S–Ti": {"for_each_molecule": 1.2, "mean_Å": 2.4}}, "share_of_the_face_hidden_from_above": 0.84, "widest_opening_from_above_Å": 2.0, "widest_opening_with_one_missing_Å": 4.2, "face's_protons_left_in_the_cell": {"O–H": 2}, "energy_of_adding_the_first_eV": {"r²SCAN+rVV10": -0.16, "rev-vdW-DF2": -0.13, "optB88-vdW": -0.3, "HSE06-D3(BJ)": -0.4, "ωB97M-V": -0.14, "spread": "0.27 eV (169%)"}, "loss_by_heat": {"equation": "C₄H₉S* + H* → BuSH", "doubts": ["Some of these results are doubtful; see the notes after them."], "reaction_energy_with_the_by_product_in_the_gas_eV": {"r²SCAN+rVV10": 0.76, "rev-vdW-DF2": 0.59, "optB88-vdW": 0.85, "HSE06-D3(BJ)": 0.9, "ωB97M-V": 0.78, "spread": "0.31 eV (41%)"}, "vibrations": "calculated", "log10_rate_per_molecule_per_second": {"r²SCAN+rVV10": [3.9, 5.6, 6.7], "rev-vdW-DF2": [4.8, 6.3, 7.3], "optB88-vdW": [3.4, 5.2, 6.4], "HSE06-D3(BJ)": [4.8, 6.1], "ωB97M-V": [1.3, 3.5, 5.0]}, "notes_on_the_results": {"doubts": ["A stretch of its way has no located saddle, and a higher one may lie there.", "The step C₄H₉S* + H* → BuSH uses up a cell's 2 remaining acidic H, so by itself it can take at most 2 of its 4 molecules, and only thins the layer.", "The layer is crowded, in that its weakest molecule gains 0.3 eV less than a lone one in r²SCAN+rVV10. Any one molecule's loss can relieve that, so a fast loss may only thin the layer."]}}, "loss_by_H₂": {"equation": "C₄H₉S* + H₂ → BuSH + H*", "doubts": ["Some of these results are doubtful; see the notes after them."], "note": "In r²SCAN+rVV10 its top is crossed far faster than this, and the rate is set by the escape of what leaves.", "reaction_energy_with_the_by_product_adsorbed_eV": {"r²SCAN+rVV10": 0.73, "rev-vdW-DF2": 0.76, "optB88-vdW": 0.74, "HSE06-D3(BJ)": 0.61}, "reaction_energy_with_the_by_product_in_the_gas_eV": {"r²SCAN+rVV10": 1.77, "rev-vdW-DF2": 1.71, "optB88-vdW": 1.97, "HSE06-D3(BJ)": 1.81, "ωB97M-V": 1.62, "spread": "0.35 eV (20%)"}, "vibrations": "calculated", "log10_rate_per_molecule_per_second": {"r²SCAN+rVV10": [-12.1, -8.1, -5.5], "rev-vdW-DF2": [-11.4, -7.6, -5.1], "optB88-vdW": [-14.5, -10.1, -7.1], "HSE06-D3(BJ)": [-12.6, -8.5, -5.8], "ωB97M-V": [-10.3, -6.7, -4.5], "spread": [4.2, 3.4, 2.6]}, "notes_on_the_results": {"doubts": ["The layer is crowded, in that its weakest molecule gains 0.3 eV less than a lone one in r²SCAN+rVV10. Any one molecule's loss can relieve that, so a fast loss may only thin the layer."]}}, "notes_on_the_results": {"doubts": ["At 200 °C, with the inhibitor at 100 Pa and what it gives off at 0.1 Pa, this layer's free energy is about 0.5 eV a cell above that of a layer of 1 molecule, by r²SCAN+rVV10 and a lone molecule's thermal terms. So it would fill only with more of the inhibitor, or less of that gas."]}}}, "precursor_on_a_full_layer": {"Ru(0001)": {"note": "These take the layer as given, though r²SCAN+rVV10 doesn't show it to stay at 150 or 250 or 350 °C.", "whole_molecule": {"held_by": "no bond or hydrogen bond, going by distances", "shortest_distances_Å": {"its C to an inhibitor's H": 2.79}, "bader_charge_of_the_bound_molecule_e": -0.01, "binding_energy_eV": {"r²SCAN+rVV10": -0.4, "rev-vdW-DF2": -0.31, "optB88-vdW": -0.5, "spread": "0.19 eV (48%)"}, "vibrations": "estimated", "desorption": {"log10_rate_constant_per_second": {"r²SCAN+rVV10": ["at once", "at once", "at once"], "rev-vdW-DF2": ["at once", "at once", "at once"], "optB88-vdW": [12.9, "at once", "at once"]}}}}, "TiO₂": {"note": "These take the layer as given, though r²SCAN+rVV10 doesn't show it to stay at 150 or 250 or 350 °C.", "cell": "1.46 nm², with 165 atoms in the slab and its layer, 1×1 k-points and a cutoff of 540 eV", "whole_molecule": {"held_by": "no bond or hydrogen bond, going by distances", "shortest_distances_Å": {"its O to the face's Ti": 2.97}, "height_of_its_Ru_above_the_undisturbed_layer's_highest_heavy_atom_Å": -1.3, "bader_charge_of_the_bound_molecule_e": -0.03, "binding_energy_eV": {"r²SCAN+rVV10": -0.76, "rev-vdW-DF2": -0.65, "optB88-vdW": -0.95, "HSE06-D3(BJ)": -0.83, "spread": "0.30 eV (39%)"}, "vibrations": "estimated", "desorption": {"log10_prefactor_per_second_at_250_C": 17.6, "log10_rate_constant_per_second": {"r²SCAN+rVV10": [9.9, 11.4, 12.3], "rev-vdW-DF2": [11.1, 12.3, "at once"], "optB88-vdW": [7.6, 9.5, 10.8], "HSE06-D3(BJ)": [9.0, 10.6, 11.7], "spread": [3.5, 2.8, null]}}}, "other_reactions": [{"equation": "O–H* + Ru(tmm)(CO)₃ → O–Ru(CO)₃(tmm·H)*", "doubts": ["Some of these results are doubtful; see the notes after them."], "notes_on_the_results": {"doubts": ["Its saddle wasn't followed down to the reactants and the products.", "The search drew one of the face's own O atoms 2.9 Å up, and the energies include that. No barrier to that was calculated.", "The search drew one of the face's own O atoms 2.8 Å up in the products, and the energies include that. No barrier to that was calculated.", "Other bonds changed too, or an inhibitor was pushed up, and the energies include that."]}}, {"equation": "Ru(tmm)(CO)₃ → Ru(tmm)(CO)₂* + CO", "doubts": ["Its by-product was started where a simple model of dispersion holds it well, so it may bind more strongly elsewhere on the surface."], "r²SCAN+rVV10": {"reaction_energy_with_the_by_product_in_the_gas_eV": 1.02}}]}}, "precursor_on_a_layer_with_one_molecule_missing": {"Ru(0001)": {"note": "These take the layer as given, though r²SCAN+rVV10 doesn't show it to stay at 150 or 250 or 350 °C.", "not_searched": ["The products of scission of its Ru–CO bond didn't keep their bonds as DFT relaxed them."], "whole_molecule": {"held_by": "no bond or hydrogen bond, going by distances", "shortest_distances_Å": {"its H to an inhibitor's H": 2.17}, "height_of_its_Ru_above_the_undisturbed_layer's_highest_heavy_atom_Å": 2.1, "bader_charge_of_the_bound_molecule_e": -0.01, "binding_energy_eV": {"r²SCAN+rVV10": -0.52, "rev-vdW-DF2": -0.46, "optB88-vdW": -0.69, "spread": "0.23 eV (44%)"}, "vibrations": "estimated", "desorption": {"log10_rate_constant_per_second": {"r²SCAN+rVV10": [12.7, "at once", "at once"], "rev-vdW-DF2": ["at once", "at once", "at once"], "optB88-vdW": [10.6, 12.0, 12.8]}}}, "fastest_reaction_by_r²SCAN+rVV10_at_250_C": {"equation": "Ru(tmm)(CO)₃ → C₇H₅O₃Ru* + H*, by C–H scission", "doubts": ["Some of these results are doubtful; see the notes after them."], "sort": "scission of one of its C–H bonds", "lengths_at_its_top_Å": {"C–H, parting": 1.51}, "vibrations": "estimated", "log10_prefactor_per_second_at_250_C": 11.2, "notes_on_the_results": {"doubts": ["By r²SCAN+rVV10 at 250 °C its H could return within a second, so its rate holds only if that H is carried off.", "Its saddle wasn't followed down to the reactants and the products."]}}, "other_reactions": [{"doubts": ["Some of these results are doubtful; see the notes after them."], "r²SCAN+rVV10": {"reaction_energy_with_the_by_product_in_the_gas_eV": 0.19}, "notes_on_the_results": {"doubts": ["Its top is a constrained structure, and no saddle.", "Its top is a structure with its bonds held at the far end of the learned potential's path, which was still rising there.", "The path was still rising at its top, so the true one may be higher, unless that rise was only the springs' strain.", "In the learned potential its products didn't keep the equation's bonds while they lay together on the surface, so only their energy apart is given.", "Other bonds changed too, or an inhibitor was pushed up, and the energies include that."]}}]}, "TiO₂": {"note": "These take the layer as given, though r²SCAN+rVV10 doesn't show it to stay at 150 or 250 or 350 °C.", "cell": "1.46 nm², with 153 atoms in the slab and its layer, 1×1 k-points and a cutoff of 540 eV", "whole_molecule": {"held_by": "no bond or hydrogen bond, going by distances", "shortest_distances_Å": {"its H to the face's O": 2.4}, "height_of_its_Ru_above_the_undisturbed_layer's_highest_heavy_atom_Å": 1.4, "bader_charge_of_the_bound_molecule_e": -0.01, "binding_energy_eV": {"r²SCAN+rVV10": -0.61, "rev-vdW-DF2": -0.53, "optB88-vdW": -0.78, "HSE06-D3(BJ)": -0.69, "ωB97M-V": -0.68, "spread": "0.25 eV (41%)"}, "vibrations": "estimated", "desorption": {"log10_prefactor_per_second_at_250_C": 17.6, "log10_rate_constant_per_second": {"r²SCAN+rVV10": [11.6, 12.7, "at once"], "rev-vdW-DF2": [12.6, "at once", "at once"], "optB88-vdW": [9.6, 11.1, 12.1], "HSE06-D3(BJ)": [10.7, 12.0, 12.9], "ωB97M-V": [10.8, 12.1, 13.0], "spread": [3.0, null, null]}}}, "other_reactions": [{"equation": "O–H* + Ru(tmm)(CO)₃ → O–Ru(CO)₃(tmm·H)*", "notes_on_the_results": {"doubts": ["At 250 °C its product mostly falls back."]}}]}}, "comparison": {"about": "These are calculated steps on ideal slabs, and no forecast of whether or where a film grows, even where the methods agree. A rule that we built on such steps called 22 of 50 published cases of selective deposition rightly (44%), where always saying “no selectivity” gets 25. What follows comes from the same states as the rates above. The precursor's uptake is how often an empty site gains it for at least a second. Where the bound molecule stays that long, every collision is assumed to count, less any that a calculated saddle before that state turns back. Otherwise it's the collisions times the chance of its likeliest reaction that leaves its central atom there. It has a range where a product can fall back or carry that atom off, or where the whole molecule, if it ignored its neighbours, would fill most sites but leaves within a second, as the further step that uses that state up takes a second or no time. Where r²SCAN+rVV10 has a by-product leave within that second, its calculated exit is the further step, and gives no range. By our own criterion the inhibitor stays where a lone molecule takes the layer's form within 100 s at 100 Pa, and then can't return to the gas within a second. A form that loses an H to a metal, or an acidic one to a bare metallic nitride's N or a metal's adsorbed O (whose hop to the metal is assumed), stays instead unless it's over 0.2 eV uphill in free energy, with that H adsorbed or gone as H₂ at 0.1 Pa, and always where we lack the H's energy. The layer is then taken to be complete, unless heat removes one of its molecules, or takes one over the top of a scission on a metal (other than a β hydrogen's), within a second, which may only thin it, and the precursor then has no rate. Nor has it where a form that wouldn't last crosses such a top, or loses one of two fragments other than H, sooner than it returns to the gas. Otherwise, where no form stays the surface is taken to be clean, though a few molecules may still break there, and where only another form does, whose layer wasn't calculated, the precursor has no rate. A layer is full by our own cut-off on what a further molecule gains, and a missing molecule's site is as it was before the inhibitor came. Further bonds, cross-links and reactions of a molecule's leftover ligands are left out, and only a few sorts of loss were searched. A form that has given off a by-product is assumed not to return, though on a hydroxylated oxide it might, by taking a neighbouring OH's proton.", "the_inhibitor's_fate": {"Ru(0001)": {"r²SCAN+rVV10": ["thins or decomposes", "thins or decomposes", "thins or decomposes"], "rev-vdW-DF2": ["thins or decomposes", "thins or decomposes", "thins or decomposes"], "optB88-vdW": ["thins or decomposes", "thins or decomposes", "thins or decomposes"]}, "TiO₂": {"r²SCAN+rVV10": ["is thinned by heat", "is thinned by heat", "is thinned by heat"], "rev-vdW-DF2": ["is thinned by heat", "is thinned by heat", "is thinned by heat"], "optB88-vdW": ["is thinned by heat", "is thinned by heat", "is thinned by heat"], "HSE06-D3(BJ)": ["is thinned by heat", "is thinned by heat", "is thinned by heat"], "ωB97M-V": ["is thinned by heat", "is thinned by heat", "is thinned by heat"]}}, "log10_of_the_precursor's_uptake_on_Ru(0001)_over_that_on_TiO₂": {"without the inhibitor": {"r²SCAN+rVV10": [9.1, 8.3, 7.8], "rev-vdW-DF2": [9.9, 8.9, 8.8], "optB88-vdW": [6.9, 6.5, 6.3], "spread": [3.0, 2.4, 2.5]}}, "at_250_C": {"the inhibitor": "By r²SCAN+rVV10, on Ru(0001) the inhibitor thins or decomposes, and on TiO₂ it is thinned by heat. On Ru(0001) heat breaks up a better-held molecule of the layer in very roughly 10^-6 s (C₄H₉S* → C₄H₉* + S*, +0.2 eV), though its fragments may rejoin. What that leaves can differ from the calculated gap. On TiO₂ heat removes a better-held molecule of the layer in very roughly 10^-6 s (C₄H₉S* + H* → BuSH, +0.8 eV), but that uses up the acidic H, and so only thins it. What that leaves can differ from the calculated gap.", "without the inhibitor": "By r²SCAN+rVV10, on Ru(0001) the precursor binds by 4.2 eV and stays, and is assumed to be taken up at every collision, which is an upper limit, as any barrier on its way in is left out. On Ru(0001) its bound state already has a bond far longer than in the gas, and so is partly reacted. On TiO₂ the precursor is taken up by reacting (O–H* + Ru(tmm)(CO)₃ → O–Ru(CO)₃(tmm·H)*), at about 10^-4 s⁻¹. Its calculated uptake is at least tenfold faster on Ru(0001) by all 3 methods."}}, "run_times": {"about": "Measured hours of all the calculations that this pair draws on, most of which other records share. A card is a GPU.", "programs": ["dft", "dft", "PET-MAD-S 1.6.0", "dft-python", "simple-dftd3 1.7"], "r²SCAN+rVV10": {"core_hours": 2343.54}, "rev-vdW-DF2": {"core_hours": 323.97}, "optB88-vdW": {"core_hours": 328.57}, "HSE06-D3(BJ)": {"core_hours": 6.98, "card_hours": 0.38}, "ωB97M-V": {"core_hours": 28.42, "card_hours": 0.71}, "searches, and other runs": {"core_hours": 1262.9, "card_hours": 0.35}}}